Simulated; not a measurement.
{"formula": "YPdP", "space_group": "P6_3/mmc", "property": "optical response and colour of a metal", "method": {"name": "r²SCAN", "program": "dft", "known_error": "In our tests on 21 metals, its reflectance near 633 nm missed the measured one by 4 percentage points in the median, but by 19 to 28 in copper, TiN and AuAl₂, and in an earlier test by 38 in VN."}, "notes": ["The spectrum is that of independent particles, without local fields or spin–orbit coupling. The free electrons' damping isn't calculated, but taken as 0.1 eV. The transitions between bands are smeared by 0.1 eV, and their lifetimes, which would smooth peaks and dips, are left out.", "A reflectance is a flat surface's at normal incidence, and the colour is that of its mirror reflection in daylight. They and ε are means over polarisations. The film is free-standing and has that mean ε, and the sunlight is AM1.5G. The sphere is far smaller than the wavelength, and a value for a range is a mean over photon energy. The dip is the lowest clear local minimum from 390 to 750 nm, and its place is only rough.", "The lowest plasmon is taken as the first energy at which ε₁ rises through zero with an ε₂ under 2, or under 5 if that zero is sharp. The strongest peak of energy loss can lie far higher. Over 8 eV ε₁ often grazes zero, so the plasmon can be many eV wide, and another zero could have counted. Its energy hasn't been tested against measurement."], "structure": {"cell": {"a": 4.147, "c": 15.138}, "sites": [["Y", "2a", 0, 0, 0], ["Y", "2b", 0, 0, 0.25], ["Pd", "4f", "1/3", "2/3", 0.131], ["P", "4f", "1/3", "2/3", 0.6196]], "relaxed_in": "r²SCAN", "starting_structure": "a calculated one from the Alexandria database"}, "values": {"unscreened_plasma_energy_of_free_electrons_eV": 2.97, "least_unscreened_plasma_energy_over_polarisations_eV": 2.7, "polarisation_of_plasmon_and_onset": "across c", "lowest_plasmon_eV": 16.93, "interband_onset_eV": null, "reflectance_percent": {"450 nm": 39, "550 nm": 48, "633 nm": 49, "650 nm": 48}, "permittivity_at_633_nm": {"ε1": 9.1, "ε2": 19}, "dip_in_reflectance": {"wavelength_nm": 410, "reflectance_percent": 36}, "interband_ε2": {"0.5 eV": 8.8, "0.75 eV": 2.6, "1 eV": 5.3, "1.25 eV": 11, "1.5 eV": 18, "2 eV": 19, "3 eV": 9.5, "5 eV": 8.3}, "colour_CIELAB": {"L*": 75, "a*": -1, "b*": 10, "C*": 10}, "sunlight_absorbed_by_an_opaque_piece_percent": 56, "daylight_through_a_10_nm_film_percent": 27, "width_of_hyperbolic_range_eV": 0.01, "absorption_of_a_small_sphere_in_water_um2_per_um3": {"400 to 700 nm": 15, "700 to 1350 nm": 3.4}, "mean_interband_ε2_from_800_to_2500_nm": 8.1}, "ground_state": {"method": "r²SCAN", "program": "dft", "energy_above_hull_meV_per_atom": 0, "magnetic_order": "none"}, "notes_on_the_results": {"notes": ["The free electrons' plasma energy is 2.97 eV (3.1 across c and 2.7 along c). The plasmon is given for light polarised across c, where the crystal conducts best. That polarisation's ε₁ first rises through zero at 0.78 eV, but with an ε₂ of 4.9 that is too damped to count as a plasmon. With such a loss a zero counts only if its width is under a fifth of its energy, and this one's width is 0.16 eV, which depends on the assumed damping. The lowest zero that is sharp, or has little loss, is the plasmon at 16.93 eV.", "Up to 8 eV, the mean ε₂ of the transitions between bands has a local peak of 19 at 2.0 eV. For light polarised across c, the ε₂ of the transitions between bands is already over 1 at 0.3 eV, the lowest energy that is looked at, so no onset is given. A clear window, in which it stays under 1 just above the plasmon, is looked for only where the plasmon lies under 5 eV.", "At 633 nm, depending on the polarisation, it reflects 48% across c and 50% along c, a contrast of 2 points.", "Between 0.5 and 5 eV, a small sphere of it in water absorbs with its most prominent peak at 0.73 eV, where its cross-section for each volume is 10 μm² per μm³ and ε is −3.1 + 5.5i for the polarisation that absorbs most. By 5 eV that cross-section has risen further, to 50. The sphere's plasmon needs ε₁ near −3.5 and a small ε₂.", "From 7.41 eV to 8 eV, the highest that is looked at, ε₁ is negative for one polarisation and positive for another, and that is the widest of several such stretches. But to count as hyperbolic it has to be larger in size than ε₂ in both, and no such range is 0.05 eV wide. Within that stretch it comes nearest at 7.74 eV, where ε is −0.93 + 7.1i across c and 0.64 + 5.1i along c."]}, "run_times": {"this_property": ["r²SCAN single point with independent-particle optics (12 atoms, 363 k-points, 175 bands, k·p interpolation between the k-points): 94 s on 4 vCPUs (Intel Xeon)."]}}